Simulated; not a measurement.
{"formula": "La4SnBiO", "space_group": "Cmcm", "property": "electric field gradients and quadrupole couplings", "method": {"name": "r²SCAN+rVV10", "program": "dft", "known_error": "In our tests on 74 crystals, none a known magnet or with a U, 83 quadrupole couplings lay typically 10% from the measured ones, but small ones can be far off, and in four salts with nearly degenerate d orbitals Fe's Mössbauer splittings were mostly 1.6 to 3 times too large."}, "notes": ["The gradients are for atoms at rest. Vzz is the tensor's principal value of largest size. A coupling is the size of eQVzz/h, for the isotope's tabulated quadrupole moment Q (Stone, IAEA, INDC(NDS)-0833, 2021, and for Bi arXiv:2503.19488). A site's number counts its element's sites in the structure's order. The gradients are calculated with harder PAW data than usual, which can change the gradients at elements other than Bi by about a tenth.", "Spin–orbit coupling is left out, which can move the gradients at and beside Sn and Bi. In our tests it moved some heavy elements' by next to nothing, and Bi's in Bi₂Se₃ by over half.", "The gradients are those of the magnetic state, whose order, uneven filling of the orbitals or slight distortion can give a site a gradient or an asymmetry that the structure's symmetry forbids. Where it makes a site's atoms differ, the largest is given. An NQR line leaves out the hyperfine field of that order, which would split it.", "The remaining notes are on the crystal's structure and ground state.", "r²SCAN+rVV10 can give a metal moments that are too large, or that the real one lacks, and can choose the wrong order."], "caution": "Some of these results are doubtful; see the notes after them.", "structure": {"cell": {"a": 6.743, "b": 18.399, "c": 6.693}, "sites": [["La", "4c", 0, 0.0656, 0.25], ["La", "4c", 0, 0.4213, 0.25], ["La", "8d", 0.25, 0.25, 0], ["Sn", "4c", 0, 0.886, 0.25], ["Bi", "4c", 0, 0.611, 0.25], ["O", "4c", 0, 0.2925, 0.25]], "relaxed_in": "r²SCAN+rVV10", "starting_structure": "a calculated one from the Alexandria database"}, "values": {"sites": {"La1": {"Vzz_1e21_V_per_m2": 3.71, "asymmetry": 0.17, "isotope": "139La", "quadrupole_coupling_size_MHz": 18.5, "highest_NQR_line_MHz": 3.95}, "La2": {"Vzz_1e21_V_per_m2": -9.23, "asymmetry": 0.61, "isotope": "139La", "quadrupole_coupling_size_MHz": 46.0, "highest_NQR_line_MHz": 9.47}, "La3": {"Vzz_1e21_V_per_m2": -17.5, "asymmetry": 0.77, "isotope": "139La", "quadrupole_coupling_size_MHz": 87.2, "highest_NQR_line_MHz": 17.5}, "Sn": {"Vzz_1e21_V_per_m2": 3.31, "asymmetry": 0.49}, "Bi": {"Vzz_1e21_V_per_m2": -12.8, "asymmetry": 0.27, "Vzz_axis": "along c (towards a neighbouring La)", "isotope": "209Bi", "quadrupole_coupling_size_MHz": 130, "highest_NQR_line_MHz": 21.6}, "O": {"Vzz_1e21_V_per_m2": -0.16, "asymmetry": 0.37, "isotope": "17O", "quadrupole_coupling_size_MHz": 0.099, "highest_NQR_line_MHz": 0.029}}}, "ground_state": {"method": "r²SCAN+rVV10", "program": "dft", "energy_above_hull_meV_per_atom": 37, "magnetic_order": "ferromagnetic"}, "notes_on_the_results": {"notes": ["By Löwdin's projections, Bi's p orbital along the axis of Vzz holds 1.29 electrons, and the two across it 1.26 each on average. These counts move charge from anions to cations, so they compare only between sites with like neighbours, and to about 0.03 electron. In our tests an imbalance of under 0.2 electron followed the gradient poorly.", "At La1, La2, La3, Sn and O, a coarser mesh of k-points may change the gradient by up to a quarter, or by 0.04 × 10²¹ V/m² where it is small."]}, "run_times": {"this_property": ["r²SCAN+rVV10 single point with electric field gradients, 2 runs (14 atoms, spin-polarised, 800 eV cutoff): 2.9 min (480 k-points) and 6.2 min (216 k-points) on 16 vCPUs.", "r²SCAN+rVV10 single point (14 atoms, 240 k-points, spin-polarised): 50 s on 16 vCPUs (AMD EPYC).", "Together these used 2.7 vCPU-hours."]}}